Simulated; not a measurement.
{"formula": "TlAgYCl5", "space_group": "C2/c", "property": "relaxed structure and formation energy", "method": {"name": "r²SCAN+rVV10", "program": "our DFT code"}, "notes": ["The values with spin–orbit coupling rest on a further run, with no atom moved. All the others leave it out. In our tests on six compounds, our DFT code and VASP differed by 0.01 eV per atom on average in the coupling's effect on the formation energy.", "The hull is built from a list of measured and predicted phases of these elements, in the same method. Most of those were relaxed by a learned potential and then loosely by DFT, which in a few left the potential's cell as it was.", "In our tests the cohesive energies of 22 transition metals missed by 0.4 eV per atom on average, and a compound carries its elements' errors in proportion.", "Without spin–orbit coupling, which lowers free atoms of Tl, Pb, Bi and Po, the cohesive energy is too high.", "A label such as Cl1 counts that element's sites, in the structure's order.", "Our list of phases has no other structure of this formula, so none was compared.", "r²SCAN+rVV10 puts Cu's and Ag's filled d levels too high, so such a compound's gap is typically 1 to 2 eV too narrow, and can close.", "With spin–orbit coupling a gap in r²SCAN+rVV10 is usually too narrow, so it needn't be nearer the real one than the gap without."], "caution": "Some of these results are doubtful; see the notes after them.", "values": {"formation_energy_eV_per_atom": -1.8, "energy_above_hull_meV_per_atom": 52, "cohesive_energy_eV_per_atom": 3.85, "band_gap_eV": 3.68, "gap_is_direct": false, "least_direct_gap_eV": 3.94, "density_g_per_cm3": 4.29, "volume_Å3_per_atom": 27.97, "magnetic_order": "none", "formation_energy_with_spin_orbit_eV_per_atom": -1.777, "band_gap_with_spin_orbit_eV": 3.54, "least_direct_gap_with_spin_orbit_eV": 3.74, "dimensions_of_bonding": 3, "is_polar": false, "nearest_neighbours_Å": {"Ag–Cl": 2.55, "Y–Cl": 2.61, "Tl–Cl": 3.1}, "neighbours": {"Tl": "7 Cl at 3.10 to 3.43 Å and 1 Ag at 3.23 Å [2 more Cl at 3.99 Å]", "Ag": "4 Cl (2 at 2.55 and 2 at 2.61 Å) and 1 Tl at 3.23 Å [AgCl₄, with angles of 93, 94, 114 and 140°]", "Y": "6 Cl (2 at 2.61 and 4 at 2.65 Å) [YCl₆ octahedron, angles 85 to 95°]", "Cl1": "2 Y at 2.65 Å (129° apart) and 1 Tl at 3.19 Å", "Cl2": "1 Y at 2.61 Å, 1 Ag at 2.61 Å and 1 Tl at 3.10 Å", "Cl3": "1 Ag at 2.55 Å, 1 Y at 2.65 Å and 2 Tl at 3.36 and 3.43 Å"}, "lowest_mixture_of_other_formulas": [{"formula": "TlY2Cl7", "space_group": "P2_1/c", "share_of_atoms": 0.417, "formation_energy_eV_per_atom": -2.433, "structure_is_by_analogy": true}, {"formula": "Tl2YCl5", "space_group": "Pnma", "share_of_atoms": 0.333, "formation_energy_eV_per_atom": -2.012, "structure_is_from": "Alexandria"}, {"formula": "AgCl", "space_group": "Fm-3m", "share_of_atoms": 0.25, "formation_energy_eV_per_atom": -0.673, "structure_is_from": "the Materials Project"}], "energy_above_that_mixture_meV_per_atom": 52}, "structure": {"cell": {"a": 8.327, "b": 11.605, "c": 9.589, "beta": 105}, "sites": [["Tl", "4e", 0, 0.3732, 0.25], ["Ag", "4e", 0, 0.6519, 0.25], ["Y", "4a", 0, 0, 0], ["Cl", "4e", 0, 0.0981, 0.25], ["Cl", "8f", 0.131, 0.1925, 0.6158], ["Cl", "8f", 0.1959, 0.4236, 0.9823]], "relaxed_in": "r²SCAN+rVV10", "before_relaxation": {"source": "a calculated one from the Alexandria database", "space_group": "C2/c", "cell": {"a": 8.772, "b": 12.491, "c": 10.156, "beta": 111.69}, "sites": [["Tl", "4e", 0, 0.3475, 0.25], ["Ag", "4e", 0, 0.6899, 0.25], ["Y", "4a", 0, 0, 0], ["Cl", "4e", 0, 0.0701, 0.25], ["Cl", "8f", 0.1066, 0.1947, 0.5922], ["Cl", "8f", 0.1897, 0.4457, 0.9362]]}}, "notes_on_the_results": {"notes": ["DFT reaches this structure both by itself and after a learned potential has taken the relaxation's first steps. No distortion of lower symmetry was looked for, except any that an order of spins or orbitals brings, so the crystal may be unstable against one.", "The crystal's relaxation moved far from the starting structure.", "Through its 7 Cl, Tl shares edges with 2 Tl, 1 Ag and 2 Y, and corners with 4 Ag and 4 Y. Through its 4 Cl, Ag shares an edge with 1 Tl, and corners with 4 Tl and 4 Y. Through its 6 Cl, Y shares edges with 2 Tl, and corners with 4 Tl, 4 Ag and 2 Y (Y–Cl–Y 129°).", "The formation energy is relative to hcp Tl, fcc Ag, hcp Y (ferromagnetic in r²SCAN+rVV10, unlike the real metal; the moments lower that metal by about 40 meV per Y atom) and Cl₂ molecules.", "No moments survive from a start with parallel spins.", "The band gap is indirect, from a point near k = (0.26, 0, −0.46) to the zone-boundary point k = (0, 1, 0). The least direct gap lies at a point near k = (0.25, 0, −0.33). Here k is in the reciprocal axes of the conventional cell."], "on_the_method": {"known_error": "On compounds with a large volume per atom in our tests, it missed measured formation enthalpies by 0.06 eV per atom and volumes by 1.7% on average. Its competing phases and elements may have used any of our builds. Put on one zero, their energies agreed within 0.13 meV per atom in nine of ten, but about one magnetic run in fifty ended in another state."}}, "run_times": {"relaxation_and_ground_state": ["The learned potential PET-MAD, first guess at the structure, which DFT may not use (16 atoms): 9 s on 4 vCPUs (AMD EPYC).", "Our DFT code, r²SCAN+rVV10 single point, 3 runs (16 atoms): from 8 s to 17 s (both of those: 3×3×3 k-mesh, spin-polarised) on 16 vCPUs (Intel Xeon), summing to 35 s.", "Our DFT code, r²SCAN+rVV10 single point (16 atoms, 18 k-points): 10 s on 4 vCPUs (Intel Xeon).", "Our DFT code, r²SCAN+rVV10 relaxation, 3 runs (16 atoms): from 11 s (18 k-points, 2 steps) to 13 s (16 k-points, 8 steps) on 16 vCPUs (Intel Xeon), summing to 36 s.", "Our DFT code, r²SCAN+rVV10 single point with band energies, 2 runs (16 atoms, 24 k-points): 11 s (bands at 30 k-points) and 12 s (bands at 56 k-points) on 16 vCPUs (Intel Xeon).", "Our DFT code, r²SCAN+rVV10 single point with band energies (16 atoms, 24 k-points, bands at 10 k-points): 17 s on 4 vCPUs (Intel Xeon).", "Our DFT code, r²SCAN+rVV10+SOC single point with band energies, 2 runs (16 atoms, 18 k-points): 25 s (with a search for the band edges over many further k-points) and 29 s (bands at 12 k-points) on 16 vCPUs (Intel Xeon).", "Together these used 42 vCPU-minutes."]}}